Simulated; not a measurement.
{"formula": "SrPdZn2Sn", "space_group": "Imm2", "property": "Mössbauer parameters", "of": {"nucleus": "119Sn"}, "method": {"name": "r²SCAN", "program": "dft", "known_error": "In our tests its isomer shifts missed 27 measured ones by 0.12 mm/s on average, and its splittings were typically a quarter off, and too large for tin(II)."}, "notes": ["The parameters are for atoms at rest. Velocities are for the γ ray of 23.87 keV. The splitting has the sign of eQVzz, for the excited level's tabulated quadrupole moment Q of −132 mb (Stone, IAEA, INDC(NDS)-0833, 2021).", "The isomer shift is against CaSnO₃ or SnO₂, from the density at the nucleus by a straight line that is fitted to the measured shifts of 27 sites. How well it ranks similar crystals hasn't been tested.", "Spin–orbit coupling is left out, which can move the gradients at and beside Sn. In our tests it moved some heavy elements' by next to nothing, and Bi's in Bi₂Se₃ by over half."], "values": {"sites": {"Sn": {"isomer_shift_mm_per_s": 1.89, "quadrupole_splitting_mm_per_s": -0.69, "Vzz_1e21_V_per_m2": 8.19, "asymmetry": 0.35, "Vzz_axis": "along c (towards a neighbouring Zn)"}}}, "structure": {"cell": {"a": 4.594, "b": 4.653, "c": 10.28}, "sites": [["Sr", "2a", 0, 0, 0], ["Pd", "2b", 0, 0.5, 0.2496], ["Zn", "2a", 0, 0, 0.6399], ["Zn", "2b", 0, 0.5, 0.7403], ["Sn", "2a", 0, 0, 0.3752]], "relaxed_in": "r²SCAN", "starting_structure": "a calculated one from the Alexandria database"}, "ground_state": {"method": "r²SCAN", "program": "dft", "energy_above_hull_meV_per_atom": 134, "magnetic_order": "none"}, "notes_on_the_results": {"notes": ["By Löwdin's projections, Sn's valence shell holds 1.47 s and 3.42 p electrons, of which the p orbital along the axis of Vzz holds 1.10 electrons, and the two across it 1.16 each on average. These counts move charge from anions to cations, so they compare only between sites with like neighbours, and to about 0.03 electron. In our tests an imbalance of under 0.2 electron followed the gradient poorly. In a few test crystals an s electron was worth about +3.6 mm/s of shift, and a p electron −0.4."]}, "run_times": {"this_property": ["r²SCAN single point with electric field gradients (5 atoms, 3,888 k-points): 40 s on 16 vCPUs (Intel Xeon).", "r²SCAN single point with electric field gradients (5 atoms, 2,000 k-points): 2.1 min on 4 vCPUs (Intel Xeon).", "r²SCAN single point (5 atoms, 864 k-points): 37 s on 4 vCPUs (AMD EPYC).", "Together these used 22 vCPU-minutes."]}}